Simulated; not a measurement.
{"formula": "VCu3Zn2", "space_group": "P4/mmm", "property": "relaxed structure and formation energy", "method": {"name": "r²SCAN", "program": "dft", "known_error": "On magnetic metals in our tests, it missed measured formation enthalpies by 0.08 eV per atom and volumes by 2% on average. Its competing phases and elements may have used any of our builds. Put on one zero, their energies agreed within 0.13 meV per atom in nine of ten, but about one magnetic run in fifty ended in another state."}, "notes": ["A learned potential took the relaxation's first steps, and DFT finished it. No distortion of lower symmetry was looked for, except any that an order of spins or orbitals brings, so the crystal may be unstable against one.", "In our tests the cohesive energies of 22 transition metals missed by 0.4 eV per atom on average, and a compound carries its elements' errors in proportion.", "The states at the Fermi level are averaged over about 0.1 eV.", "A label such as Cu1 counts that element's sites, in the structure's order.", "The formation energy is relative to bcc V, fcc Cu and hcp Zn.", "Our list of phases has no other structure of this formula, so none was compared."], "caution": "Some of these results are doubtful; see the notes after them.", "structure": {"cell": {"a": 2.608, "c": 11.072}, "sites": [["V", "1a", 0, 0, 0], ["Cu", "1d", 0.5, 0.5, 0.5], ["Cu", "2h", 0.5, 0.5, 0.1731], ["Zn", "2g", 0, 0, 0.3355]], "relaxed_in": "r²SCAN", "before_relaxation": {"source": "a calculated one from the Alexandria database", "space_group": "P4/mmm", "cell": {"a": 2.642, "c": 11.092}, "sites": [["V", "1a", 0, 0, 0], ["Cu", "1d", 0.5, 0.5, 0.5], ["Cu", "2h", 0.5, 0.5, 0.1686], ["Zn", "2g", 0, 0, 0.3337]]}}, "values": {"formation_energy_eV_per_atom": -0.044, "energy_above_hull_meV_per_atom": 43, "cohesive_energy_eV_per_atom": 3.26, "band_gap_eV": 0.0, "states_at_fermi_level_per_eV_per_atom": 0.44, "unenhanced_sommerfeld_coefficient_mJ_per_K2_per_mol_of_atoms": 1.04, "density_g_per_cm3": 8.21, "volume_Å3_per_atom": 12.55, "magnetic_order": "antiferromagnetic", "kind_of_order_is_decided_in_this_method": true, "net_moment_μB_per_formula_unit": 0.0, "dimensions_of_bonding": 3, "is_polar": false, "nearest_neighbours_Å": {"Cu–Zn": 2.58, "V–V": 2.61}, "neighbours": {"V": "4 V at 2.61 Å and 8 Cu at 2.66 Å [cuboctahedron]", "Cu1": "8 Zn at 2.59 Å and 4 Cu at 2.61 Å [cuboctahedron]", "Cu2": "4 Zn at 2.58 Å, 4 Cu at 2.61 Å and 4 V at 2.66 Å [cuboctahedron]", "Zn": "8 Cu (4 at 2.58 and 4 at 2.59 Å) and 4 Zn at 2.61 Å [cuboctahedron]"}, "shortest_distances_of_other_pairs_Å": {"V–Zn": 3.72}, "lowest_mixture_of_other_formulas": [{"formula": "Cu3Zn", "space_group": "I4/mmm", "share_of_atoms": 0.667, "formation_energy_eV_per_atom": -0.076, "structure_is_by_analogy": true}, {"formula": "V2Zn3", "space_group": "I4/mmm", "share_of_atoms": 0.278, "formation_energy_eV_per_atom": -0.134, "structure_is_from": "Alexandria"}, {"formula": "V", "share_of_atoms": 0.056}], "energy_above_that_mixture_meV_per_atom": 43}, "notes_on_the_results": {"notes": ["The hull is built from a list of measured and predicted phases of these elements, in the same method. Most of those were relaxed by a learned potential and then loosely by DFT, which in a few left the potential's cell as it was. Where a further search of such a phase's structure and magnetic order ended lower and lowers the hull, that result counts.", "Only some starts reach its moments, and DFT often gives such a metal moments that the real one lacks, so this one's may not be real."]}, "run_times": {"relaxation_and_ground_state": ["The learned potential PET-OMat, first guess at the structure, which DFT may not use (6 atoms): 12 s on 4 vCPUs (AMD EPYC).", "r²SCAN single point, 13 runs: from 7 s (6 atoms, 400 k-points, light settings) to 27 s (12 atoms, 200 k-points, spin-polarised, light settings) on 4 vCPUs (AMD EPYC), summing to 3.4 min.", "r²SCAN single point, 2 runs (spin-polarised): 12 s (24 atoms, 121 k-points, light settings) and 13 s (12 atoms, 588 k-points) on 16 vCPUs (AMD EPYC).", "r²SCAN relaxation, 2 runs (6 atoms, 484 k-points): 14 s (6 steps) and 17 s (7 steps) on 4 vCPUs (AMD EPYC).", "r²SCAN relaxation, 3 runs (12 atoms, spin-polarised): from 17 s (256 k-points, 6 steps) to 45 s (252 k-points, 5 steps) on 16 vCPUs (AMD EPYC), summing to 86 s.", "r²SCAN single point with band energies (12 atoms, 588 k-points, bands at 149 k-points, spin-polarised): 22 s on 16 vCPUs (AMD EPYC).", "Together these used 52 vCPU-minutes."]}}